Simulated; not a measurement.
{"formula": "Ca2HfO4", "space_group": "Pbca", "property": "Raman spectrum", "method": {"name": "harmonic modes at Γ, from force constants, Born charges and Raman tensors by perturbation theory in r²SCAN, with Placzek's formula for a powder's areas at 532 nm and 300 K, off resonance", "program": "The DFT code, with our own scripts for the modes, their symmetries and their areas", "known_error": "In our tests on 40 insulators, half of 110 measured Raman lines were met within 1.4%, and nine in ten within 7%; the line of largest area was the one that is measured strongest in 8 of 10 crystals (whose spectra we took from memory), and no efficiency was set against a measured one."}, "notes": ["Strongest means of largest area. Widths aren't calculated, and a narrow line may stand taller.", "Only a few kinds of bond are examined in naming a mode's motion, so it may also stretch others.", "The values leave out spin–orbit coupling.", "The remaining notes are on the crystal's structure and ground state.", "The gap in r²SCAN is typically 20 to 30% too narrow, by our tests."], "caution": "Some of these results are doubtful; see the notes after them.", "values": {"lines_allowed_by_symmetry": 36, "strongest_line_cm-1": 611, "strongest_line_percent_of_area": 13, "strongest_line_efficiency_1e-9_per_cm_per_sr": 24, "total_efficiency_1e-9_per_cm_per_sr": 190, "lines": [{"frequency_cm-1": 125, "symmetry": "Ag", "area_percent_of_strongest": 14, "kinetic_energy_and_motion": "Ca 56%, O 44%"}, {"frequency_cm-1": 155, "symmetry": "B1g", "area_percent_of_strongest": "<1", "kinetic_energy_and_motion": "Ca 86%"}, {"frequency_cm-1": 166, "symmetry": "Ag", "area_percent_of_strongest": 7, "kinetic_energy_and_motion": "Ca 75%, O 25%"}, {"frequency_cm-1": 179, "symmetry": "B3g", "area_percent_of_strongest": 22, "kinetic_energy_and_motion": "O 78%, Ca 22%"}, {"frequency_cm-1": 184, "symmetry": "B2g", "area_percent_of_strongest": "<1", "kinetic_energy_and_motion": "Ca 76%, O 24%"}, {"frequency_cm-1": 199, "symmetry": "B3g", "area_percent_of_strongest": "<1", "kinetic_energy_and_motion": "Ca 88%"}, {"frequency_cm-1": 208, "symmetry": "B2g", "area_percent_of_strongest": 10, "kinetic_energy_and_motion": "Ca 62%, O 38%"}, {"frequency_cm-1": 220, "symmetry": "B2g", "area_percent_of_strongest": 8, "kinetic_energy_and_motion": "Ca 96%"}, {"frequency_cm-1": 226, "symmetry": "B1g", "area_percent_of_strongest": "<1", "kinetic_energy_and_motion": "O 53%, Ca 47%"}, {"frequency_cm-1": 237, "symmetry": "Ag", "area_percent_of_strongest": 62, "kinetic_energy_and_motion": "O 60%, Ca 40%"}, {"frequency_cm-1": 238, "symmetry": "B3g", "area_percent_of_strongest": 6, "kinetic_energy_and_motion": "Ca 74%, O 26%"}, {"frequency_cm-1": 246, "symmetry": "Ag", "area_percent_of_strongest": 29, "kinetic_energy_and_motion": "O 51%, Ca 49%"}, {"frequency_cm-1": 251, "symmetry": "B1g", "area_percent_of_strongest": 17, "kinetic_energy_and_motion": "Ca 91%"}, {"frequency_cm-1": 256, "symmetry": "B1g", "area_percent_of_strongest": 27, "kinetic_energy_and_motion": "Ca 53%, O 47%"}, {"frequency_cm-1": 271, "symmetry": "B3g", "area_percent_of_strongest": 10, "kinetic_energy_and_motion": "Ca 80%, O 20%"}, {"frequency_cm-1": 273, "symmetry": "B2g", "area_percent_of_strongest": 6, "kinetic_energy_and_motion": "Ca 58%, O 42%"}, {"frequency_cm-1": 301, "symmetry": "B3g", "area_percent_of_strongest": 16, "kinetic_energy_and_motion": "O 84%, Ca 16%"}, {"frequency_cm-1": 309, "symmetry": "Ag", "area_percent_of_strongest": 62, "kinetic_energy_and_motion": "O 60%, Ca 40%"}, {"frequency_cm-1": 335, "symmetry": "Ag", "area_percent_of_strongest": 53, "kinetic_energy_and_motion": "O 62%, Ca 38%"}, {"frequency_cm-1": 338, "symmetry": "B3g", "area_percent_of_strongest": 36, "kinetic_energy_and_motion": "O 94%"}, {"frequency_cm-1": 340, "symmetry": "B1g", "area_percent_of_strongest": 8, "kinetic_energy_and_motion": "O 82%, Ca 18%"}, {"frequency_cm-1": 347, "symmetry": "B2g", "area_percent_of_strongest": 18, "kinetic_energy_and_motion": "O 98%"}, {"frequency_cm-1": 405, "symmetry": "Ag", "area_percent_of_strongest": 91, "kinetic_energy_and_motion": "O 98%"}, {"frequency_cm-1": 411, "symmetry": "B2g", "area_percent_of_strongest": 15, "kinetic_energy_and_motion": "O 96%"}, {"frequency_cm-1": 424, "symmetry": "B1g", "area_percent_of_strongest": 10, "kinetic_energy_and_motion": "O 96%"}, {"frequency_cm-1": 433, "symmetry": "B3g", "area_percent_of_strongest": 3, "kinetic_energy_and_motion": "O 97%"}, {"frequency_cm-1": 455, "symmetry": "B1g", "area_percent_of_strongest": 43, "kinetic_energy_and_motion": "O 100%"}, {"frequency_cm-1": 460, "symmetry": "B2g", "area_percent_of_strongest": 22, "kinetic_energy_and_motion": "O 100%"}, {"frequency_cm-1": 531, "symmetry": "B2g", "area_percent_of_strongest": 32, "kinetic_energy_and_motion": "O 98%; stretches Hf–O"}, {"frequency_cm-1": 541, "symmetry": "B1g", "area_percent_of_strongest": "<1", "kinetic_energy_and_motion": "O 98%; stretches Hf–O"}, {"frequency_cm-1": 571, "symmetry": "Ag", "area_percent_of_strongest": 26, "kinetic_energy_and_motion": "O 100%; stretches Hf–O"}, {"frequency_cm-1": 572, "symmetry": "B3g", "area_percent_of_strongest": 9, "kinetic_energy_and_motion": "O 100%; stretches Hf–O"}, {"frequency_cm-1": 611, "symmetry": "Ag", "area_percent_of_strongest": 100, "kinetic_energy_and_motion": "O 100%; stretches Hf–O"}, {"frequency_cm-1": 686, "symmetry": "B3g", "area_percent_of_strongest": "<1", "kinetic_energy_and_motion": "O 90%; stretches Hf–O"}, {"frequency_cm-1": 758, "symmetry": "B2g", "area_percent_of_strongest": "<1", "kinetic_energy_and_motion": "O 100%; stretches Hf–O"}, {"frequency_cm-1": 758, "symmetry": "B1g", "area_percent_of_strongest": "<1", "kinetic_energy_and_motion": "O 100%; stretches Hf–O"}], "optical_modes_by_where_symmetry_allows_them": {"Raman": "9Ag + 9B1g + 9B2g + 9B3g", "infrared": "11B1u + 11B2u + 11B3u", "neither Raman nor infrared": "12Au"}, "mean_electronic_permittivity": 3.72}, "structure": {"cell": {"a": 5.639, "b": 5.766, "c": 11.841}, "sites": [["Ca", "8c", 0.0107, 0.0551, 0.3452], ["Hf", "4a", 0, 0, 0], ["O", "8c", 0.0955, 0.0416, 0.8321], ["O", "8c", 0.1971, 0.1989, 0.5337]], "relaxed_in": "r²SCAN", "starting_structure": "a calculated one from the Alexandria database"}, "ground_state": {"method": "r²SCAN", "program": "dft", "energy_above_hull_meV_per_atom": 37, "magnetic_order": "none"}, "notes_on_the_results": {"notes": ["The line at 405 cm⁻¹ is 91% as strong as the strongest, so a small error could make them change places.", "In the vibration at 611 cm⁻¹, with the largest move of an atom taken as 0.1 Å, the first-order changes of length include 0.00 to +0.10 Å for Hf–O (2.07 to 2.10 Å long, and changing most at 2.07) and −0.09 to +0.01 Å for Ca–O (2.25 to 2.68 Å long, and changing most at 2.25).", "For the three strongest lines, the sites with at least 15% of the kinetic energy are: O1 (95%) in the Ag line at 611 cm⁻¹; O2 (53%) and O1 (45%) in the Ag line at 405 cm⁻¹; Ca (40%), O1 (36%) and O2 (24%) in the Ag line at 237 cm⁻¹. An element's sites are numbered in the structure's order.", "A separate calculation of its harmonic spectrum, by frozen waves, found no imaginary mode at its own wavevectors.", "The remaining notes are on the crystal's structure and ground state.", "Another structure of this formula, one from the Materials Project in space group Pbam, lies 34 meV per atom below the crystal."]}, "run_times": {"this_property": ["r²SCAN DFPT Γ-point phonons, permittivity and Born charges with their ground state (28 atoms, 24 k-points, further k-points of its own for the field's response): 68 s on 16 vCPUs (AMD EPYC).", "r²SCAN DFPT Raman tensors and χ⁽²⁾ with their ground state (28 atoms, 18 k-points, 32-point k-mesh for the density and further k-points of its own for the field's response): 59 s on 16 vCPUs (AMD EPYC).", "Together these used 34 vCPU-minutes."]}}